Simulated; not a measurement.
{"formula": "Cu2IrO5", "space_group": "C2/c", "property": "a calculation that gave no result", "of": {"calculation": "the phonons' Boltzmann equation", "settings": {"functional": "r2SCAN", "temperature": 300, "grain": 100}}, "method": {"name": "the phonons' Boltzmann equation, for the crystal as relaxed in r²SCAN", "program": "dft"}, "notes": ["The remaining notes are on the crystal's structure and ground state.", "r²SCAN binds monovalent Cu in oxides too weakly against divalent Cu and the metal, by about 0.1 eV for each Cu atom in our test against measurement. So it makes Cu₂O unstable against CuO and Cu, though the real one is stable.", "Without a U, r²SCAN can turn an insulating oxide or halide with moments into a metal.", "r²SCAN can give a metal moments that are too large, or that the real one lacks, and can choose the wrong order."], "caution": "The crystal's structure or ground state is in some doubt; see the notes after the results.", "structure": {"cell": {"a": 9.669, "b": 5.281, "c": 6.977, "beta": 111.84}, "sites": [["Cu", "8f", 0.1281, 0.4767, 0.2183], ["Ir", "4a", 0, 0, 0], ["O", "4e", 0, 0.8306, 0.25], ["O", "8f", 0.0781, 0.3366, 0.4507], ["O", "8f", 0.1899, 0.1389, 0.1454]], "relaxed_in": "r²SCAN", "starting_structure": "a calculated one from the Alexandria database"}, "ground_state": {"method": "r²SCAN", "program": "dft", "energy_above_hull_meV_per_atom": 70, "magnetic_order": "antiferromagnetic"}, "notes_on_the_results": {"notes": ["The conductivity isn't settled, since in 4 of the 23 pairs of displaced supercells the electrons settled with other magnetic moments than the crystal's at rest. The supercells have other k-points and another smearing than the ground state, which can change a metal's moments too.", "The remaining notes are on the crystal's structure and ground state.", "In its magnetic order, a distortion strains the crystal by up to 1.0% and shifts atoms by up to 0.05 Å, which is averaged out in the structure that is given."]}, "run_times": {"this_calculation": ["Drawing of randomly displaced supercells: 3 s on 4 vCPUs (AMD EPYC).", "r²SCAN single point, 48 runs (spin-polarised): from 2.9 min (96 atoms, 3×3×3 k-mesh) to 9.7 min (160 atoms, 12 k-points) on 16 vCPUs (AMD EPYC), summing to 4.9 h.", "r²SCAN single point, 2 runs (160 atoms, 40 k-points, spin-polarised): 6.7 to 6.8 min each on 32 vCPUs (AMD EPYC).", "Together these used 85 vCPU-hours."]}}